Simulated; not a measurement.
{"formula": "Hf2V2C3", "space_group": "C2/m", "property": "relaxed structure and formation energy", "method": {"name": "r²SCAN", "program": "dft", "known_error": "On alloys and other crystals with few anions or none in our tests, it missed measured formation enthalpies by 0.05 eV per atom and volumes by 1.5% on average. Its competing phases and elements may have used one too. Put on one zero, their energies agreed within 0.13 meV per atom in nine of ten, but about one magnetic run in fifty ended in another state."}, "notes": ["A learned potential took the relaxation's first steps, and DFT finished it. No distortion of lower symmetry was looked for, except any that an order of spins or orbitals brings, so the crystal may be unstable against one.", "The values with spin–orbit coupling rest on a further run, with no atom moved. All the others leave it out.", "The hull is built from a list of measured and predicted phases of these elements, in the same method. Most of those were relaxed by a learned potential and then loosely by DFT, which in a few left the potential's cell as it was.", "In our tests the cohesive energies of 22 transition metals missed by 0.4 eV per atom on average, and a compound carries its elements' errors in proportion.", "The states at the Fermi level are averaged over about 0.1 eV.", "A label such as C1 counts that element's sites, in the structure's order.", "The formation energy is relative to hcp Hf, bcc V and graphite.", "Our list of phases has no other structure of this formula, so none was compared."], "structure": {"cell": {"a": 10.707, "b": 3.151, "c": 5.257, "beta": 107.67}, "sites": [["Hf", "4i", 0.3868, 0, 0.1573], ["V", "4i", 0.1496, 0, 0.3433], ["C", "2a", 0, 0, 0], ["C", "4i", 0.2475, 0, 0.7393]], "relaxed_in": "r²SCAN", "before_relaxation": {"source": "a calculated one, made by putting other elements into a structure from the Materials Project or the Crystallography Open Database and relaxing it with the learned potential PET-OMat", "space_group": "C2/m", "cell": {"a": 10.679, "b": 3.159, "c": 5.3, "beta": 107.46}, "sites": [["Hf", "4i", 0.386, 0, 0.1529], ["V", "4i", 0.149, 0, 0.347], ["C", "2a", 0, 0, 0], ["C", "4i", 0.2475, 0, 0.7399]]}}, "values": {"formation_energy_eV_per_atom": -0.84, "energy_above_hull_meV_per_atom": 25, "cohesive_energy_eV_per_atom": 7.26, "band_gap_eV": 0.0, "states_at_fermi_level_per_eV_per_atom": 0.37, "unenhanced_sommerfeld_coefficient_mJ_per_K2_per_mol_of_atoms": 0.87, "density_g_per_cm3": 9.73, "volume_Å3_per_atom": 12.07, "magnetic_order": "none", "formation_energy_with_spin_orbit_eV_per_atom": -0.84, "band_gap_with_spin_orbit_eV": 0.0, "states_at_fermi_level_with_spin_orbit_per_eV_per_atom": 0.37, "dimensions_of_bonding": 3, "is_polar": false, "nearest_neighbours_Å": {"V–C": 2.02, "Hf–C": 2.25}, "neighbours": {"Hf": "5 C (1 at 2.25, 2 at 2.29 and 2 at 2.31 Å), 7 V (3 at 2.99, 2 at 3.11 and 2 at 3.19 Å) and 6 Hf at 3.15 to 3.68 Å", "V": "4 C (1 at 2.02, 1 at 2.03 and 2 at 2.04 Å), 4 V (2 at 2.77 and 2 at 3.15 Å) and 7 Hf (3 at 2.99, 2 at 3.11 and 2 at 3.19 Å)", "C1": "2 V at 2.02 Å (180° apart) and 4 Hf at 2.29 Å", "C2": "3 V (1 at 2.03 and 2 at 2.04 Å) and 3 Hf (1 at 2.25 and 2 at 2.31 Å)"}, "lowest_mixture_of_other_formulas": [{"formula": "HfC", "space_group": "Fm-3m", "share_of_atoms": 0.571, "formation_energy_eV_per_atom": -1.086, "structure_is_from": "the Materials Project"}, {"formula": "V2C", "space_group": "Pnma", "share_of_atoms": 0.429, "formation_energy_eV_per_atom": -0.572, "structure_is_by_analogy": true}], "energy_above_that_mixture_meV_per_atom": 25}, "notes_on_the_results": {"notes": ["The V₂C in the mixture lies 9 meV per atom below a measured form, which is in space group Pbcn (COD 1533881).", "The relaxed crystal is itself among the listed phases, one from Alexandria.", "No lower state came from starting with parallel or opposed spins."]}, "run_times": {"relaxation_and_ground_state": ["r²SCAN single point, 9 runs (7 atoms): from 9 s (432 k-points, light settings) to 25 s (432 k-points, spin-polarised, light settings) on 4 vCPUs (AMD EPYC), summing to 2.1 min.", "r²SCAN single point, 4 runs (14 atoms, spin-polarised, light settings): from 9 s (216 k-points) to 16 s (240 k-points) on 16 vCPUs (AMD EPYC), summing to 51 s.", "r²SCAN relaxation (7 atoms, 432 k-points, 5 steps): 7 s on 16 vCPUs (AMD EPYC).", "r²SCAN single point with band energies (7 atoms, 600 k-points, bands at 732 k-points): 11 s on 16 vCPUs (AMD EPYC).", "r²SCAN single point with density of states (7 atoms, 225 k-points, 1,800-point k-mesh for the density of states): 7 s on 16 vCPUs (AMD EPYC).", "r²SCAN+SOC single point with density of states (7 atoms, 225 k-points, 1,800-point k-mesh for the density of states): 21 s on 16 vCPUs (AMD EPYC).", "Together these used 34 vCPU-minutes."]}}